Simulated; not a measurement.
{"formula": "Fe2Ni8As", "space_group": "C2/m", "property": "plasma frequency and Fermi velocity", "method": {"name": "r²SCAN", "program": "The DFT code and BoltzTraP2 26.3.1", "known_error": "In our tests on 28 metals, its plasma frequencies missed the measured ones by 13% in the median and were mostly too high, most of all in the magnets Fe and FeSn, at 1.7 and 2.6 times the measured."}, "notes": ["BoltzTraP2 interpolated the bands from 1217 irreducible k-points. The sums over the Fermi surface are at 300 K, without spin–orbit coupling. The plasma frequency is Drude's, unscreened. All electrons are taken to have one mean free path λ, which isn't calculated. Correlations that make electrons heavier are left out.", "These are the figures of the magnetic order that is given, and can change much with that order.", "The remaining notes are on the crystal's structure and ground state.", "r²SCAN puts the magnetic metals Cr, Fe and Co too low in energy beside many of their compounds, so one that has been made can seem unstable, most of all where that element is among its competing phases.", "r²SCAN can give a metal moments that are too large, or that the real one lacks, and can choose the wrong order."], "structure": {"cell": {"a": 12.693, "b": 3.571, "c": 5.569, "beta": 105.09}, "sites": [["Fe", "4i", 0.2763, 0, 0.3547], ["Ni", "4i", 0.0923, 0, 0.4542], ["Ni", "4i", 0.1806, 0, 0.9108], ["Ni", "4i", 0.3573, 0, 0.8093], ["Ni", "4i", 0.455, 0, 0.2758], ["As", "2a", 0, 0, 0]], "relaxed_in": "r²SCAN", "starting_structure": "a calculated one from the Alexandria database"}, "values": {"plasma_frequency_eV": 4.26, "rms_fermi_velocity_1e5_m_per_s": 3.22, "resistivity_times_mean_free_path_1e-16_ohm_m2": 11.8, "lowest_plasma_frequency_eV": 3.89, "highest_plasma_frequency_eV": 4.59, "resistivity_times_mean_free_path_along_best_axis_1e-16_ohm_m2": 9.14, "resistivity_times_mean_free_path_along_worst_axis_1e-16_ohm_m2": 14.5, "spin_polarisation_of_current_percent": 71}, "ground_state": {"method": "r²SCAN", "program": "dft", "energy_above_hull_meV_per_atom": 82, "magnetic_order": "ferromagnetic"}, "notes_on_the_results": {"notes": ["The plasma frequency is 4.59 eV along b, 4.26 at 24° from the normal to the ab plane and 3.89 at 3° from [10−1], with a root mean square of 4.26.", "The resistivity times λ is 9.14 × 10⁻¹⁶ Ω m² along b, 13.2 at 9° from the normal to the ab plane and 14.5 at 9° from a, with a harmonic mean of 11.8.", "The mean plasma frequency is 3.93 eV for the majority spin and 1.62 eV for the minority spin, which add in squares. In these sums the two spins have 0.19 and 0.56 states per eV and atom, with root-mean-square velocities of 5.93 and 1.42 × 10⁵ m/s. With one relaxation time, the current's spin polarisation is 71%, in favour of the majority spin."]}, "run_times": {"this_property": ["r²SCAN single point with band energies, 9 runs (11 atoms, 800 k-points, spin-polarised): from 28 s (bands at 241 k-points) to 89 s (bands at 320 k-points) on 16 vCPUs, summing to 8.5 min.", "BoltzTraP2, band interpolation and Boltzmann transport, 3 runs (11 atoms, 15 bands): from 18 s (176 irreducible k-points) to 24 s (1,217 irreducible k-points) on 4 vCPUs (Intel Xeon), summing to 64 s.", "Together these used 2.3 vCPU-hours."]}}